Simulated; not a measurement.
{"material": "I4/mmm NbPd₃(001) on Fm-3m TaC(100)", "family": "joints between two conductors", "design": {"substrate": "TaC", "film": "NbPd3", "fit": 1}, "method": "One abrupt interface between two stoichiometric slabs in vacuum, at 0 K, with the film strained to the substrate. Indices are on the axes of each space group's standard setting. Each crystal was relaxed beforehand in r²SCAN+rVV10 in VASP. The learned potential PET-MAD ranked its faces and endings, and with D3 chose the arrangement, and but for magnetic metals and some other magnets set the film's thinning and inner displacements and each slab's far face, which DFT holds as they are. r²SCAN+rVV10 in our DFT code (PAW, 480 eV, dipole correction) relaxed up to 6 Å on each side of the interface, and the same atoms of each slab alone, for up to three pairs of endings. The values are those of the pair with the highest work of separation less the cost of its two cuts, which is the potential's less what the bare slabs gain in DFT.", "check_against_measurements": {"summary": "The works were compared with published values for 30 pairs. The 6 pairs of solid elements, whose values rest on estimated surface energies, were 0.27 J/m² off (root mean square), but the 24 of a metal on a carbide, nitride or boride, mostly measured as liquid drops and then raised by 28% (the median by which the solid metals' calculated surface energies exceed their liquids' measured surface tensions), were 1.3 J/m² too high on average, and their differences hardly beat predicting none (1.15 against 1.26 J/m²). The work functions of 41 faces, nearly all of elements, were 0.31 eV off, and 0.11 eV too low on average. Works between other compounds, and the distance, are unchecked. About a fifth of the library was added after this comparison: most of its magnets, ordered alloys and semimetals, every crystal of over 24 atoms, and those with Pr, Nd or a noble gas.", "properties": {"work of separation": {"bar": "missed, with an error in a change of 1.18 J/m², against a bar of 0.45 and 1.44 for predicting no change", "least_change_taken_as_resolved": "1.45 J/m²"}, "contact potential": {"bar": "missed, with an error in a change of 0.41 eV, against a bar of 0.30 and 0.82 for predicting no change", "least_change_taken_as_resolved": "0.45 eV"}}}, "warnings": ["Nothing tests how far the two crystals would react in time, or whether this interface could be grown. Other faces, endings or oxygen contents can give very different values."], "caution": "Some of these results are doubtful; see the notes after them.", "substrate": {"formula": "TaC", "space_group": "Fm-3m", "lattice_lengths_A": [4.455, 4.455, 4.455], "face": "(100)", "cells_in_the_ending": 1, "outer_planes_before_relaxing": "TaC, TaC at 2.2 Å", "on_the_relaxed_bare_face": "each element's outermost atom lies at a depth of 0.0 Å for C and 0.2 Å for Ta", "bare_work_function_eV": 3.54}, "film": {"formula": "NbPd3", "space_group": "I4/mmm", "lattice_lengths_A": [3.896, 3.896, 7.995], "face": "(001)", "cells_in_the_ending": 1, "outer_planes_before_relaxing": "NbPd, Pd₂ at 2.0 Å", "on_the_relaxed_bare_face": "each element's outermost atom lies at a depth of 0.0 Å for Pd and 0.1 Å for Nb", "note": "The lattice lengths are the unstrained crystal's, and the bare levels the strained film's.", "bare_work_function_eV": 4.76}, "fit": "5 cells of NbPd₃(001) on 8 of TaC(100), with [2-10] along [001], in 79.4 Å² and 156 atoms; the film is strained by +2.3% and +2.3% in the plane and −2.3% along its normal", "values": {"work_of_separation_J_per_m2": 3.45, "shortest_distance_across_A": 2.09, "contact_potential_eV": 1.22}, "standard_errors": {}, "definitions": {"work_of_separation_J_per_m2": "The energy to part the interface into two relaxed slabs, with the film still strained.", "shortest_distance_across_A": "The shortest distance between an atom of the substrate and one of the film.", "contact_potential_eV": "The film's work function less the substrate's, on the bare faces that join."}, "search": ["the learned potential PET-MAD, with D3's dispersion, relaxed 32 placings of 2 pairs of endings, and has a work of separation of 3.58 J/m² for this one", "TaC ends, before relaxing and in one cell of its face, in TaC, TaC at 2.2 Å", "NbPd₃ ends, before relaxing and in one cell of its face, in NbPd, Pd₂ at 2.0 Å"], "other_endings": ["in the same DFT with NbPd₃ ending in Pd₂, NbPd at 2.0 Å, which ranks 1.01 J/m² behind: contact potential +0.87 eV and work of separation 2.43 J/m², with a bare work function of 4.40 eV for NbPd₃ and Pd–C nearest across (its joined cell's furthest atom, of Pd, moved 0.32 Å)"], "bonding": "shortest distance across 2.09 Å (Pd–C, the film's atom first); contacts within 1.17 times their covalent radii and 0.7 Å of both atoms' shortest: Pd–C 3.8 per nm² at 2.09–2.26 Å, Nb–C 6.3 per nm² at 2.14–2.45 Å, Pd–Ta 6.3 per nm² at 2.68–2.91 Å, Nb–Ta 2.5 per nm² at 2.80–2.91 Å", "structure": {"cell_A": [[6.301, 6.301, 0.0], [-6.301, 6.301, 0.0], [0.0, 0.0, 38.4]], "symbols": "Ta C Ta C Ta C Ta C Ta C Ta C Ta C Ta C Ta C Ta C Ta C Ta C Ta C Ta C Ta C Ta C Ta C Ta C Ta C Ta C Ta C Ta C Ta C Ta C Ta C Ta C Ta C Ta C Ta C Ta C Ta C Ta C Ta C Ta C Ta C Ta C Ta C Ta C Ta C Ta C Ta C Ta C Ta C Ta C Ta C Ta C Ta C Ta C Pd Pd Nb Pd Pd Pd Nb Pd Pd Pd Nb Pd Pd Pd Nb Pd Pd Pd Nb Pd Pd Pd Nb Pd Pd Pd Nb Pd Pd Pd Nb Pd Pd Pd Nb Pd Pd Pd Nb Pd Pd Pd Nb Pd Pd Pd Nb Pd Pd Pd Nb Pd Pd Pd Nb Pd Pd Pd Nb Pd", "substrate_atoms": 96, "positions_from_the_learned_potential_A": [[-1.57, 4.73, 7.82], [-3.15, 6.3, 7.6], [-3.15, 3.15, 9.96], [-1.57, 4.73, 9.88], [-1.58, 4.73, 12.13], [-0.0, 3.15, 12.13], [3.15, 9.44, 14.34], [-1.58, 4.73, 14.37], [-1.56, 4.73, 16.59], [-3.13, 3.14, 16.58], [-3.1, 3.14, 18.76], [-1.56, 4.72, 18.92], [-1.57, 7.88, 7.82], [-3.15, 9.45, 7.6], [-3.15, 6.3, 9.96], [-1.57, 7.88, 9.88], [-1.58, 7.88, 12.13], [-0.0, 6.3, 12.13], [-3.14, 6.3, 14.32], [-1.57, 7.88, 14.36], [-1.56, 7.9, 16.63], [-3.14, 6.31, 16.52], [-3.17, 6.39, 18.63], [-1.6, 7.96, 18.8], [-4.72, 7.88, 7.82], [0.0, 3.15, 7.6], [-6.3, 6.3, 9.96], [-4.72, 7.88, 9.88], [1.58, 1.58, 12.13], [-3.15, 6.3, 12.13], [6.29, 6.3, 14.32], [1.57, 1.58, 14.33], [1.58, 1.6, 16.5], [-6.29, 6.29, 16.53], [-6.23, 6.26, 18.66], [1.58, 1.58, 18.74], [1.58, 4.73, 7.82], [0.0, 6.3, 7.6], [0.0, 3.15, 9.96], [1.58, 4.73, 9.88], [1.58, 4.73, 12.13], [3.15, 3.15, 12.13], [-0.01, 3.15, 14.32], [1.57, 4.73, 14.39], [1.53, 4.73, 16.66], [-0.02, 3.14, 16.55], [-0.02, 3.06, 18.68], [1.49, 4.72, 19.04], [1.58, 7.88, 7.82], [0.0, 9.45, 7.6], [0.0, 6.3, 9.96], [1.58, 7.88, 9.88], [1.58, 7.88, 12.13], [3.15, 6.3, 12.13], [0.0, 6.31, 14.34], [1.58, 7.87, 14.38], [1.59, 7.87, 16.65], [-0.01, 6.31, 16.6], [-0.02, 6.31, 18.77], [1.59, 7.85, 18.9], [-4.72, 4.73, 7.82], [-6.3, 6.3, 7.6], [0.0, 9.45, 9.96], [-4.72, 4.73, 9.88], [1.58, 11.03, 12.13], [3.15, 9.45, 12.13], [0.01, 9.44, 14.32], [-4.72, 4.72, 14.36], [-4.69, 4.7, 16.61], [0.02, 9.45, 16.55], [0.06, 9.43, 18.7], [-4.65, 4.73, 18.81], [-1.57, 11.03, 7.82], [3.15, 6.3, 7.6], [-3.15, 9.45, 9.96], [-1.57, 11.03, 9.88], [4.73, 4.73, 12.13], [-0.0, 9.45, 12.13], [3.15, 3.16, 14.34], [-1.58, 11.02, 14.36], [-1.57, 11.01, 16.56], [3.14, 3.17, 16.59], [3.07, 3.23, 18.75], [-1.57, 11.03, 18.81], [-1.57, 1.58, 7.82], [-3.15, 3.15, 7.6], [3.15, 6.3, 9.96], [-1.57, 1.58, 9.88], [4.73, 7.88, 12.13], [6.3, 6.3, 12.13], [3.14, 6.3, 14.34], [4.72, 7.87, 14.37], [4.7, 7.84, 16.63], [3.14, 6.27, 16.57], [3.13, 6.29, 18.71], [4.74, 7.79, 18.9], [2.05, 9.85, 30.8], [-1.73, 4.8, 30.8], [-3.62, 5.44, 29.01], [-2.36, 2.91, 28.98], [-1.73, 4.8, 27.01], [2.05, 9.84, 27.02], [-2.35, 2.9, 25.07], [-3.67, 5.46, 25.06], [1.94, 9.85, 23.26], [-1.66, 4.83, 23.34], [-4.55, 4.83, 20.91], [-2.45, 3.12, 21.43], [-0.47, 2.28, 30.8], [2.05, 3.54, 30.8], [0.16, 4.18, 29.01], [1.42, 1.65, 28.98], [2.05, 3.54, 27.01], [-0.47, 2.28, 27.02], [1.44, 1.63, 25.02], [0.25, 4.15, 25.07], [-0.38, 2.33, 23.08], [2.11, 3.48, 23.05], [0.39, 4.31, 21.11], [1.49, 1.54, 20.82], [0.79, 6.07, 30.8], [3.31, 7.33, 30.8], [1.42, 7.96, 29.01], [2.68, 5.43, 28.98], [3.31, 7.32, 27.01], [0.79, 6.06, 27.02], [2.65, 5.43, 25.05], [1.42, 7.93, 25.11], [0.79, 6.11, 23.11], [3.29, 7.36, 23.18], [1.37, 8.01, 21.02], [2.79, 5.43, 21.24], [4.57, 4.8, 30.8], [-5.51, 6.07, 30.8], [5.2, 6.7, 29.01], [0.16, 10.48, 28.98], [-5.51, 6.06, 27.01], [4.57, 4.8, 27.02], [0.13, 10.53, 25.09], [5.21, 6.75, 25.06], [4.57, 4.81, 23.29], [-5.6, 6.09, 23.03], [5.01, 7.22, 21.0], [-0.88, 10.84, 20.8], [-2.99, 7.33, 30.8], [-0.47, 8.59, 30.8], [-2.36, 9.22, 29.01], [-1.1, 6.7, 28.98], [-0.47, 8.58, 27.01], [-2.99, 7.32, 27.02], [-1.1, 6.72, 25.08], [-2.39, 9.16, 25.05], [-2.98, 7.24, 23.06], [-0.46, 8.6, 23.2], [-1.62, 8.25, 20.88], [-1.9, 5.69, 20.88]], "relaxed_positions_A": [[-1.57, 4.73, 7.82], [-3.15, 6.3, 7.6], [-3.15, 3.15, 9.96], [-1.57, 4.73, 9.88], [-1.58, 4.73, 12.13], [0.0, 3.15, 12.13], [3.16, 9.46, 14.4], [-1.57, 4.73, 14.36], [-1.56, 4.73, 16.58], [-3.14, 3.14, 16.61], [-3.09, 3.15, 18.77], [-1.56, 4.72, 18.93], [-1.57, 7.88, 7.82], [-3.15, 9.45, 7.6], [-3.15, 6.3, 9.96], [-1.57, 7.88, 9.88], [-1.58, 7.88, 12.13], [0.0, 6.3, 12.13], [-3.16, 6.31, 14.39], [-1.57, 7.88, 14.35], [-1.57, 7.91, 16.62], [-3.14, 6.31, 16.58], [-3.18, 6.38, 18.69], [-1.6, 7.96, 18.82], [-4.72, 7.88, 7.82], [0.0, 3.15, 7.6], [-6.3, 6.3, 9.96], [-4.72, 7.88, 9.88], [1.58, 1.58, 12.13], [-3.15, 6.3, 12.13], [6.3, 6.31, 14.38], [1.58, 1.58, 14.34], [1.57, 1.6, 16.53], [-6.3, 6.29, 16.58], [-6.26, 6.29, 18.7], [1.58, 1.58, 18.8], [1.58, 4.73, 7.82], [0.0, 6.3, 7.6], [0.0, 3.15, 9.96], [1.58, 4.73, 9.88], [1.58, 4.73, 12.13], [3.15, 3.15, 12.13], [0.0, 3.15, 14.39], [1.57, 4.73, 14.38], [1.55, 4.73, 16.61], [-0.01, 3.14, 16.59], [-0.03, 3.06, 18.73], [1.5, 4.73, 19.09], [1.58, 7.88, 7.82], [0.0, 9.45, 7.6], [0.0, 6.3, 9.96], [1.58, 7.88, 9.88], [1.58, 7.88, 12.13], [3.15, 6.3, 12.13], [-0.0, 6.29, 14.41], [1.58, 7.88, 14.36], [1.57, 7.87, 16.64], [-0.01, 6.31, 16.62], [-0.02, 6.28, 18.76], [1.57, 7.87, 18.93], [-4.72, 4.73, 7.82], [-6.3, 6.3, 7.6], [0.0, 9.45, 9.96], [-4.72, 4.73, 9.88], [1.58, 11.03, 12.13], [3.15, 9.45, 12.13], [-0.0, 9.45, 14.39], [-4.72, 4.72, 14.35], [-4.7, 4.71, 16.6], [0.01, 9.45, 16.58], [0.05, 9.45, 18.73], [-4.66, 4.74, 18.85], [-1.57, 11.03, 7.82], [3.15, 6.3, 7.6], [-3.15, 9.45, 9.96], [-1.57, 11.03, 9.88], [4.73, 4.73, 12.13], [0.0, 9.45, 12.13], [3.14, 3.15, 14.39], [-1.58, 11.03, 14.36], [-1.57, 11.02, 16.57], [3.14, 3.16, 16.61], [3.07, 3.22, 18.77], [-1.57, 11.02, 18.83], [-1.57, 1.58, 7.82], [-3.15, 3.15, 7.6], [3.15, 6.3, 9.96], [-1.57, 1.58, 9.88], [4.73, 7.88, 12.13], [6.3, 6.3, 12.13], [3.16, 6.29, 14.4], [4.72, 7.87, 14.36], [4.7, 7.84, 16.61], [3.14, 6.29, 16.61], [3.13, 6.29, 18.75], [4.73, 7.8, 18.92], [2.02, 9.87, 30.84], [-1.76, 4.83, 30.84], [-3.65, 5.46, 29.05], [-2.39, 2.93, 29.02], [-1.76, 4.82, 27.05], [2.02, 9.86, 27.05], [-2.38, 2.93, 25.12], [-3.7, 5.48, 25.1], [1.92, 9.87, 23.31], [-1.68, 4.83, 23.39], [-4.58, 4.82, 20.98], [-2.48, 3.15, 21.42], [-0.5, 2.31, 30.84], [2.02, 3.56, 30.84], [0.13, 4.2, 29.05], [1.39, 1.67, 29.02], [2.02, 3.56, 27.05], [-0.5, 2.3, 27.05], [1.42, 1.66, 25.07], [0.23, 4.18, 25.11], [-0.42, 2.34, 23.14], [2.08, 3.48, 23.1], [0.36, 4.3, 21.22], [1.46, 1.57, 20.88], [0.76, 6.09, 30.84], [3.28, 7.35, 30.84], [1.39, 7.98, 29.05], [2.65, 5.46, 29.02], [3.28, 7.34, 27.05], [0.76, 6.08, 27.05], [2.64, 5.45, 25.1], [1.39, 7.95, 25.16], [0.76, 6.13, 23.16], [3.26, 7.37, 23.22], [1.34, 8.04, 21.08], [2.74, 5.42, 21.25], [4.54, 4.83, 30.84], [-5.54, 6.09, 30.84], [5.17, 6.72, 29.05], [0.13, 10.5, 29.02], [-5.54, 6.08, 27.05], [4.54, 4.82, 27.05], [0.09, 10.54, 25.13], [5.19, 6.77, 25.11], [4.53, 4.83, 23.32], [-5.62, 6.09, 23.09], [4.96, 7.21, 21.09], [-0.92, 10.85, 20.84], [-3.02, 7.35, 30.84], [-0.5, 8.61, 30.84], [-2.39, 9.24, 29.05], [-1.13, 6.72, 29.02], [-0.5, 8.6, 27.05], [-3.02, 7.34, 27.05], [-1.13, 6.73, 25.12], [-2.42, 9.18, 25.09], [-2.98, 7.25, 23.1], [-0.48, 8.61, 23.26], [-1.63, 8.25, 20.95], [-1.88, 5.71, 20.93]], "largest_force_eV_per_A": 0.051}, "notes_on_the_results": {"warnings": ["The joined cell has rearranged, moving an atom of Pd in NbPd₃ by 1.3 Å, and another search could end elsewhere."]}, "run_times": ["structure search with the learned potential PET-MAD and D3 (156 atoms): 260 s on 16 vCPUs (AMD EPYC).", "r²SCAN+rVV10 relaxation of a slab in our DFT code, 6 runs (60 to 156 atoms): 37 to 529 s each on 16 vCPUs (AMD EPYC, Intel Xeon).", "r²SCAN+rVV10 single point of a slab in our DFT code, 5 runs (60 to 156 atoms): 57 to 341 s each on 16 vCPUs (AMD EPYC)."]}